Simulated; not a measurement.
{"material": "K(110) on Sr-ended SrZrO₃(101) (orthorhombic perovskite structure)", "family": "metal films on oxides and halides", "design": {"metal": "K(110)", "substrate": "SrZrO3(101):Sr"}, "interface": "K(110) on Sr-ended SrZrO₃(101) (orthorhombic perovskite structure)", "metal_structure": "bcc", "model": "A clean film on a clean face, at 0 K. It is strained to a common cell with at least six of its atoms to a layer, and never to a smaller one or a multiple of that, even where the two lattices match, so it usually meets the face at many different sites. The work of adhesion is the work to part them, or twice the metal's surface energy if that is less. The contact angle follows from it by the Young–Dupré equation.", "method": "r²SCAN+rVV10 with PAW at 450 eV, in the DFT code. The learned potential PET-MAD searched for the face's reconstruction and the film's placing, and DFT relaxed the lowest that it found, with the ceramic's lower half held and the film's outer layers rigid. There is no dipole correction. Each material's crystal and surface energy, and an insulator's band edges, were calculated once beforehand, and aren't among this design's timed runs.", "check_against_measurements": {"summary": "The work of adhesion was compared with published wetting, mostly read at second hand (Harding 1970, Ogino 1973, Li 1992, Gladkikh 2015, and others). Nearly all is of liquid drops, whose works were divided by 0.78, the median ratio of the liquids' measured tensions to the calculated surface energies. On 46 pairs, changes were 0.73 J/m² off, against 0.84 for predicting none, but changes of substrate alone were no better than predicting none, and Fe, Co and Ni on silica came out about 1 J/m² too low. So the least change is supported only for a change of metal. A single contact angle, fitted to all pairs, does better, at 0.60. Pairs that reacted in the laboratory were left out, though some are allowed here, such as Ti on MgO. The angle was not scored, and the height and the barrier are unchecked. Three pairs that were found later, on Y₂O₃ and BaTiO₃, were missed by 0.4 to 0.6 J/m², and leave those figures nearly as they are. Only 16 of the listed crystals were compared, so the rest are unchecked, as are films of Sb, Bi and compounds.", "properties": {"work of adhesion": {"bar": "missed, with an error in a change of 0.73 J/m² where at most 0.45 was allowed, and 73% of signs right where 80% were needed", "least_change_taken_as_resolved": "0.8 J/m²"}}, "failed": {"a work of adhesion's change between two substrates": "an error in a change of 0.68 J/m², against a bar of 0.45 and 0.60 for predicting no change"}}, "warnings": ["This face's ending names its highest atoms, or an ionic crystal's highest cation, which needn't make up its whole outer plane.", "To fit the cell, the film is strained by over 7% in one direction, far more than a thick film would hold. The work to part is that strained film's, while the metal's surface energy, which sets the contact angle and caps the work of adhesion, is the unstrained one."], "caution": "Some of these results are doubtful; see the notes after them.", "work_of_adhesion_J_per_m2": 0.26, "work_to_part_J_per_m2": 0.38, "work_to_part_before_sides_relax_J_per_m2": 0.47, "work_to_part_by_PET_MAD_J_per_m2": 0.23, "given_back_as_sides_relax_J_per_m2": {"film": 0.07, "ceramic": 0.02}, "contact_angle_degrees": 0, "metal_surface_energy_J_per_m2": 0.13, "ceramic_surface_energy_mean_of_both_faces_J_per_m2": 1.44, "first_layer_above_highest_ceramic_atom_angstrom": 2.7, "first_layer_to_nearest_ceramic_atom": {"K–Sr": {"least_angstrom": 3.83, "mean_angstrom": 3.95, "film_atoms": 7, "film_atoms_near_the_least": 7, "near_means_within_angstrom": 0.35}, "K–O": {"least_angstrom": 2.67, "mean_angstrom": 2.75, "film_atoms": 7, "film_atoms_near_the_least": 7, "near_means_within_angstrom": 0.35}, "K–Zr": {"least_angstrom": 4.66, "mean_angstrom": 4.74, "film_atoms": 7, "film_atoms_near_the_least": 7, "near_means_within_angstrom": 0.35}}, "in_the_top_angstrom_of_a_cell_of_the_bare_face": "4 O and 4 Sr", "area_angstrom2": 134.3, "film_principal_strains": [0.0544, -0.0843], "angle_as_laid_between_film_shortest_in_plane_bond_and_face_shortest_repeat_degrees": 14.1, "k_mesh": [3, 2, 1], "electron_barrier_with_HSE06_edges_eV": 1.24, "ceramic_HSE06_gap_on_its_mesh_eV": 5.34, "barrier_range_over_the_middle_atoms_eV": 0.72, "barrier_definition": "The bulk's HSE06 conduction edge, lined up on the electrostatic potential at the slab's middle atoms, less the slab's r²SCAN+rVV10 Fermi level. The range is the span of those atoms' line-ups. That span is between single sites of a thin, relaxed slab, and isn't the mean's error. In 173 test designs the innermost atoms alone moved the mean by at most about 0.25 eV.", "bulk_HSE06_and_r2SCAN_edges_seconds_on_16_CPUs": 61, "crystals": ["SrZrO₃ is indexed in Pnma, with a = 5.824 Å, b = 8.187 Å, c = 5.776 Å, as DFT relaxed it. It started from the Crystallography Open Database's entry 1528398, which PET-MAD relaxed first."], "structure_relaxed_by_PET_MAD": {"cell_angstrom": [[8.203, 0.0, 0.0], [0.0, 16.375, 0.0], [0.0, 0.0, 31.709]], "elements": ["Sr", "Sr", "Sr", "Sr", "O", "O", "O", "O", "O", "O", "O", "O", "Sr", "Sr", "Sr", "Sr", "O", "O", "O", "O", "O", "O", "O", "O", "Zr", "Zr", "Zr", "Zr", "Zr", "Zr", "Zr", "Zr", "O", "O", "O", "O", "O", "O", "O", "O", "Sr", "Sr", "Sr", "Sr", "O", "O", "O", "O", "O", "O", "O", "O", "Sr", "Sr", "Sr", "Sr", "O", "O", "O", "O", "O", "O", "O", "O", "Zr", "Zr", "Zr", "Zr", "Zr", "Zr", "Zr", "Zr", "O", "O", "O", "O", "O", "O", "O", "O", "K", "K", "K", "K", "K", "K", "K", "K", "K", "K", "K", "K", "K", "K", "K", "K", "K", "K", "K", "K", "K", "K", "K", "K", "K", "K", "K", "K"], "positions_angstrom": [[6.26, 2.084, 11.877], [6.31, 10.216, 11.858], [1.763, 2.099, 12.007], [1.82, 10.229, 11.967], [4.376, 4.421, 12.039], [4.329, 12.667, 12.039], [4.34, 7.81, 12.045], [4.346, 16.027, 12.047], [8.02, 3.741, 11.995], [8.063, 11.926, 12.07], [8.024, 0.38, 12.066], [8.056, 8.5, 12.07], [2.381, 6.1, 11.814], [2.351, 14.356, 11.812], [6.244, 6.11, 11.749], [6.237, 14.349, 11.776], [0.31, 6.141, 10.422], [0.291, 14.335, 10.441], [2.116, 3.752, 10.267], [2.108, 11.932, 10.253], [2.106, 0.358, 10.291], [2.112, 8.533, 10.255], [4.557, 2.048, 10.157], [4.533, 10.236, 10.198], [0.081, 8.153, 10.018], [0.068, 16.366, 10.025], [0.07, 4.118, 10.006], [0.075, 12.313, 10.027], [4.162, 8.18, 10.022], [4.157, 0.001, 10.019], [4.163, 4.094, 10.0], [4.16, 12.296, 10.019], [3.752, 6.137, 9.734], [3.739, 14.335, 9.728], [6.214, 4.443, 9.751], [6.218, 12.622, 9.785], [6.22, 7.847, 9.783], [6.215, 16.032, 9.778], [7.995, 2.044, 9.664], [7.983, 10.231, 9.713], [2.035, 2.047, 8.07], [2.035, 10.234, 8.07], [6.082, 2.047, 8.014], [6.082, 10.234, 8.014], [0.383, 4.418, 7.916], [0.383, 12.606, 7.916], [0.383, 7.863, 7.916], [0.383, 16.05, 7.916], [3.889, 3.769, 7.914], [3.889, 11.956, 7.914], [3.889, 0.325, 7.914], [3.889, 8.512, 7.914], [6.393, 6.141, 7.815], [6.393, 14.328, 7.815], [2.253, 6.137, 7.576], [2.253, 14.324, 7.576], [4.343, 6.136, 6.148], [4.343, 14.324, 6.148], [6.255, 3.98, 6.286], [6.255, 12.167, 6.286], [6.254, 0.105, 6.282], [6.254, 8.293, 6.282], [0.217, 2.044, 6.198], [0.217, 10.232, 6.198], [4.196, 8.251, 5.964], [4.196, 0.063, 5.964], [0.126, 8.172, 5.985], [0.126, 16.359, 5.985], [0.12, 4.105, 5.985], [0.12, 12.293, 5.985], [4.192, 4.021, 5.963], [4.192, 12.208, 5.963], [8.1, 6.135, 5.69], [8.1, 14.323, 5.69], [2.16, 4.237, 5.731], [2.16, 12.425, 5.731], [2.164, 8.024, 5.724], [2.164, 16.212, 5.724], [4.224, 2.042, 5.5], [4.224, 10.229, 5.5], [12.369, 8.223, 14.789], [8.208, 7.824, 14.691], [12.731, 4.164, 14.8], [8.287, 12.259, 14.873], [4.24, 12.335, 14.672], [8.09, 16.693, 14.868], [12.312, 16.314, 14.757], [12.141, 6.502, 18.924], [8.688, 4.221, 17.743], [5.259, 1.975, 18.796], [11.057, 11.15, 18.74], [7.327, 9.146, 18.712], [9.98, 15.802, 18.774], [6.23, 13.863, 18.566], [10.196, 8.255, 22.46], [6.68, 5.916, 22.46], [11.367, 3.576, 22.46], [9.024, 12.933, 22.46], [5.508, 10.594, 22.46], [7.852, 17.612, 22.46], [12.539, 15.273, 22.46], [12.539, 7.085, 26.209], [9.024, 4.746, 26.209], [5.508, 2.407, 26.209], [11.367, 11.764, 26.209], [7.852, 9.425, 26.209], [10.196, 16.442, 26.209], [6.68, 14.103, 26.209]]}, "structure_relaxed_by_DFT": {"cell_angstrom": [[8.203, 0.0, 0.0], [0.0, 16.375, 0.0], [0.0, 0.0, 31.709]], "elements": ["Sr", "Sr", "Sr", "Sr", "O", "O", "O", "O", "O", "O", "O", "O", "Sr", "Sr", "Sr", "Sr", "O", "O", "O", "O", "O", "O", "O", "O", "Zr", "Zr", "Zr", "Zr", "Zr", "Zr", "Zr", "Zr", "O", "O", "O", "O", "O", "O", "O", "O", "Sr", "Sr", "Sr", "Sr", "O", "O", "O", "O", "O", "O", "O", "O", "Sr", "Sr", "Sr", "Sr", "O", "O", "O", "O", "O", "O", "O", "O", "Zr", "Zr", "Zr", "Zr", "Zr", "Zr", "Zr", "Zr", "O", "O", "O", "O", "O", "O", "O", "O", "K", "K", "K", "K", "K", "K", "K", "K", "K", "K", "K", "K", "K", "K", "K", "K", "K", "K", "K", "K", "K", "K", "K", "K", "K", "K", "K", "K"], "positions_angstrom": [[6.249, 2.093, 11.906], [6.316, 10.219, 11.87], [1.749, 2.1, 12.018], [1.832, 10.235, 11.966], [4.374, 4.424, 12.03], [4.327, 12.664, 12.03], [4.327, 7.801, 12.035], [4.347, 16.015, 12.034], [8.016, 3.74, 11.978], [8.076, 11.927, 12.057], [8.026, 0.393, 12.054], [8.074, 8.499, 12.063], [2.377, 6.095, 11.82], [2.36, 14.35, 11.811], [6.26, 6.105, 11.772], [6.241, 14.348, 11.784], [0.328, 6.14, 10.406], [0.304, 14.337, 10.429], [2.118, 3.738, 10.255], [2.113, 11.923, 10.233], [2.109, 0.371, 10.278], [2.116, 8.56, 10.229], [4.57, 2.049, 10.154], [4.55, 10.234, 10.19], [0.085, 8.157, 10.027], [0.067, 16.373, 10.034], [0.069, 4.112, 10.009], [0.078, 12.31, 10.033], [4.166, 8.175, 10.028], [4.16, 0.001, 10.025], [4.166, 4.096, 10.007], [4.166, 12.295, 10.022], [3.748, 6.137, 9.718], [3.751, 14.334, 9.711], [6.215, 4.449, 9.744], [6.223, 12.622, 9.779], [6.225, 7.844, 9.784], [6.219, 16.03, 9.77], [7.996, 2.045, 9.644], [7.978, 10.233, 9.705], [2.035, 2.047, 8.07], [2.035, 10.234, 8.07], [6.082, 2.047, 8.014], [6.082, 10.234, 8.014], [0.383, 4.418, 7.916], [0.383, 12.606, 7.916], [0.383, 7.863, 7.916], [0.383, 16.05, 7.916], [3.889, 3.769, 7.914], [3.889, 11.956, 7.914], [3.889, 0.325, 7.914], [3.889, 8.512, 7.914], [6.393, 6.141, 7.815], [6.393, 14.328, 7.815], [2.253, 6.137, 7.576], [2.253, 14.324, 7.576], [4.343, 6.136, 6.148], [4.343, 14.324, 6.148], [6.255, 3.98, 6.286], [6.255, 12.167, 6.286], [6.254, 0.105, 6.282], [6.254, 8.293, 6.282], [0.217, 2.044, 6.198], [0.217, 10.232, 6.198], [4.196, 8.251, 5.964], [4.196, 0.063, 5.964], [0.126, 8.172, 5.985], [0.126, 16.359, 5.985], [0.12, 4.105, 5.985], [0.12, 12.293, 5.985], [4.192, 4.021, 5.963], [4.192, 12.208, 5.963], [8.1, 6.135, 5.69], [8.1, 14.323, 5.69], [2.16, 4.237, 5.731], [2.16, 12.425, 5.731], [2.164, 8.024, 5.724], [2.164, 16.212, 5.724], [4.224, 2.042, 5.5], [4.224, 10.229, 5.5], [12.408, 8.223, 14.743], [8.267, 7.898, 14.716], [12.655, 4.172, 14.778], [8.284, 12.261, 14.835], [4.251, 12.357, 14.68], [8.108, 16.66, 14.836], [12.343, 16.276, 14.743], [12.122, 6.515, 18.843], [8.686, 4.25, 17.596], [5.274, 2.0, 18.757], [11.032, 11.142, 18.657], [7.307, 9.15, 18.679], [9.996, 15.831, 18.712], [6.264, 13.837, 18.593], [10.191, 8.246, 22.456], [6.675, 5.907, 22.456], [11.362, 3.568, 22.456], [9.019, 12.925, 22.456], [5.503, 10.585, 22.456], [7.847, 17.603, 22.456], [12.534, 15.264, 22.456], [12.534, 7.076, 26.205], [9.019, 4.737, 26.205], [5.503, 2.398, 26.205], [11.362, 11.755, 26.205], [7.847, 9.416, 26.205], [10.191, 16.434, 26.205], [6.675, 14.094, 26.205]]}, "work_of_adhesion_is_capped": "The calculated work to part is larger than the metal's own work of cohesion, so the work of adhesion is the latter. The work to part is the interface's, and a margin of under about 0.1 J/m² doesn't settle which would break first.", "notes_on_the_results": {"warnings": ["The first layer's atoms have moved sideways against one another by 1.6 Å in rms, so that layer has turned or rearranged under the rest of the film, and the results are for that structure. In PET-MAD this placing takes 0.23 J/m² to part, against a median of 0.21 for all 16."]}, "run_times": ["search of a film's placings with PET-MAD (108 atoms): 133 s on 16 vCPUs (AMD EPYC).", "r²SCAN+rVV10 relaxation of a slab, 5 runs (28 to 108 atoms): 17 to 240 s each on 16 vCPUs (AMD EPYC, Intel Xeon).", "r²SCAN+rVV10 levels of a slab (108 atoms): 79 s on 16 vCPUs (AMD EPYC)."]}